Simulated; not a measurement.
{"formula": "V2O5", "space_group": "Pmmn", "property": "relaxed structure and ground state", "method": {"name": "optB86b-vdW", "program": "VASP 6.6.1", "in_general": "The crystal is relaxed with density functional theory in VASP, a plane-wave PAW code, using optB86b-vdW, a nonlocal van der Waals functional, with spin. DFT starts from a learned potential's guess (PET-MAD or PET-OMat) where that lies near the starting structure, and from the starting structure too where the guess goes far. A few collinear magnetic orders are tried wherever a moment survives, and the relaxation keeps the starting symmetry unless such an order lowers it. All this is at 0 K, for perfectly ordered crystals, without zero-point energy, spin–orbit coupling or a Hubbard U. VASP gives the energies, forces and stresses, and our own optimiser moves the atoms and the cell, with the stress corrected for the finite cutoff."}, "values": {"volume_Å3_per_atom": 12.7, "density_g_per_cm3": 3.4, "formation_energy_eV_per_atom": -2.413, "band_gap_eV": 1.75, "least_direct_gap_eV": 2.03, "magnetic_order": "none"}, "structure": {"origin_choice": 2, "cell": {"a": 3.545, "b": 11.618, "c": 4.317}, "sites": [["V", "4e", 0.25, 0.102, 0.1117], ["O", "2a", 0.25, 0.25, 1.005], ["O", "4e", 0.25, 0.1041, 0.4796], ["O", "4e", 0.25, 0.5686, 0.9969]], "relaxed_in": "optB86b-vdW", "starting_structure": "a measured one from the Crystallography Open Database", "before_relaxation": {"space_group": "Pmmn", "origin_choice": 2, "cell": {"a": 3.564, "b": 11.512, "c": 4.368}, "sites": [["V", "4e", 0.25, 0.1012, 0.1083], ["O", "2a", 0.25, 0.25, 0.999], ["O", "4e", 0.25, 0.1043, 0.469], ["O", "4e", 0.25, 0.5689, 0.997]]}}, "measured": ["Measured at 292 K: a = 3.564 Å, b = 11.512 Å and c = 4.368 Å (Enjalbert and Galy, Acta Crystallographica C, 1986; COD 2020756). The relaxed volume is 0.8% smaller. In the measured cell, the relaxed fractional coordinates put every atom within 0.05 Å of its measured place."], "notes_on_the_results": {"notes": ["Relaxed V₂O₅: space group Pmmn, 14 atoms in the primitive cell, 12.70 Å³ per atom, 3.40 g/cm³", "Neighbours: V has 5 O (1 at 1.59 and 4 at 1.78 to 2.04 Å) [distorted VO₅ square pyramid; 1 more O at 2.73 Å]. O1 has 2 V at 1.78 Å (150° apart). O2 has 1 V at 1.59 Å. O3 has 3 V (2 at 1.87 and 1 at 2.04 Å). The shortest V–V distance is 3.11 Å.", "The strongest bonds, judged by their lengths, form layers, and the shortest contact between those is V–O at 2.73 Å. The longer bonds between the layers would make it count as three-dimensional if all were about 0.1 Å shorter, so calling it layered says little about how firmly the layers hold.", "Formation energy: −2.413 eV per atom, from bcc V (space group Im-3m) and O₂ molecules.", "Magnetism: no moments survive from a start with parallel spins.", "Band gap (optB86b-vdW): 1.75 eV, indirect, from a point near k = (0.45, 0, 0.5) to Γ. The least direct gap is 2.03 eV, at the zone-boundary point k = (0, 0, 0.5). Here k is in the reciprocal axes of the conventional cell."]}, "run_times": {"this_calculation": ["VASP, optB86b-vdW single point (14 atoms, 24 k-points, spin-polarised, light settings): 67 s on 16 vCPUs (AMD EPYC).", "The learned potential PET-OMat, finite-difference Hessian to precondition DFT's relaxation, 3 runs (14 atoms): 9 to 10 s each on 4 vCPUs (AMD EPYC), summing to 28 s.", "VASP, optB86b-vdW relaxation, 3 runs (14 atoms): from 2.7 min (32 k-points, 3 steps) to 7.0 min (112 k-points, 3 steps) on 16 vCPUs, summing to 16 min.", "VASP, optB86b-vdW single point with band energies (14 atoms, 48 k-points, bands at 109 k-points): 3.9 min on 16 vCPUs (AMD EPYC).", "Together these used 5.7 vCPU-hours."]}}